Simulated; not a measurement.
{"formula": "Cu2BeSnSe4", "space_group": "I-4", "property": "refractive index and optical absorption", "method": {"name": "r²SCAN by independent particles, moved to HSE06's gap, without excitons, local fields, phonons or spin–orbit coupling", "program": "dft", "known_error": "In our tests on 54 crystals with direct gaps over 1.2 eV, it missed the refractive index measured below the gap by 3% on average, while Abbe numbers were about a quarter too high, and absorption near the edge was often only half the measured."}, "notes": ["The onsets share the error of HSE06's gap. In our tests on 80 compounds of Cu or Ag, HSE06 missed the measured gap by 0.35 eV on average, and was usually too narrow.", "The remaining notes are on the crystal's structure and ground state.", "r²SCAN puts Cu's and Ag's filled d levels too high, so such a compound's gap is typically 0.6 to 1.1 eV too narrow, and can close."], "caution": "Some of these results are doubtful; see the notes after them.", "structure": {"cell": {"a": 5.595, "c": 11.013}, "sites": [["Cu", "2a", 0, 0, 0], ["Cu", "2c", 0, 0.5, 0.25], ["Be", "2b", 0, 0, 0.5], ["Sn", "2d", 0, 0.5, 0.75], ["Se", "8g", 0.224, 0.2506, 0.3871]], "relaxed_in": "r²SCAN", "starting_structure": "a calculated one, made by putting other elements into a structure from the Materials Project or the Crystallography Open Database and relaxing it with the learned potential PET-OMat"}, "values": {"refractive_index_at_long_wavelengths": 3.04, "electronic_permittivity": 9.23, "refractive_index_at_589_nm": 4.08, "refractive_index_at_589_nm_by_polarisation": {"across c": 4.09, "along c": 4.06}, "birefringence_at_long_wavelengths": 0.003, "birefringence_at_589_nm": 0.023, "abbe_number": null, "onset_of_direct_absorption_at_1_per_μm_eV": 1.23, "onset_above_band_gap_eV": 0.03, "onset_of_direct_absorption_at_10_per_μm_eV": 1.93, "direct_absorption_at_589_nm_per_μm": 24, "efficiency_of_an_ideal_solar_cell_0.5_μm_thick_by_direct_absorption_percent": 31.9}, "ground_state": {"method": "r²SCAN", "program": "dft", "energy_above_hull_meV_per_atom": 18, "magnetic_order": "none"}, "notes_on_the_results": {"notes": ["Every transition is moved up by 0.72 eV, which makes the least direct gap 1.20 eV, as in HSE06. That is also its band gap.", "The transition across r²SCAN's least direct gap, at Γ, is allowed: its Kane energy 2|p|²/m is 4.4 eV, as a mean over polarisations (4.7 across c and 4.0 along c). That is summed over the 3 transitions within about 0.03 eV of the lowest.", "The polarisations' onsets lie close together: their spread, from where one reaches 1 per μm to where all do, is 0.02 eV.", "Up to 8 eV, the mean ε₂, smoothed, has peaks of 11 at 2.2 eV, 10 at 5.2 eV and 11 at 7.3 eV.", "Light of 589 nm lies above the direct gap, so the index there is the real part of a complex one, which we haven't tested and which can change fast with the wavelength. The mean index doesn't rise from 656 nm to 486, where it is 3.71 and 2.37, so it has no Abbe number.", "Sunlight (AM1.5G) offers 40.0 mA/cm² above the band gap of 1.20 eV, of which a film 500 nm thick on a mirror, with no reflection at its front, absorbs 38.2. With only the radiative loss of a perfect absorber with that gap, a film's efficiency would be 31.9%. That is as uncertain as the absorption near the edge.", "The shift exceeds the gap that it corrects, so the strength of the absorption near the edge is uncertain.", "Spin–orbit coupling, which is left out, narrows the least direct gap by 0.08 eV, and may move the onsets by as much."]}, "run_times": {"this_property": ["HSE06 single point with band energies (8 atoms, 5×5×5 k-mesh, bands at 1 k-point): 62 s on 16 vCPUs (AMD EPYC).", "r²SCAN single point with independent-particle optics, 2 runs (8 atoms, 200 k-points): 25 s (1 k-point for the optics, 11 empty bands) and 7.1 min (34 empty bands) on 4 vCPUs (AMD EPYC).", "Together these used 47 vCPU-minutes."]}}